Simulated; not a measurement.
{"material": "AlN with Sc on 8.33% of the cation sites, stress-free", "series": ["AlN with n Sc on cation sites, in a cell of 48 formula units, stress-free: the number n changes", "AlN with 4 X on cation sites, in a cell of 48 formula units, stress-free: the element X changes"], "method": "Plane-wave PAW DFT in our DFT code, with static nuclei, in a neutral periodic cell of 48 formula units, Al44Sc4N48. Structures were searched with the learned potential PET-MAD, which also proposed the steps, and relaxed on r²SCAN+rVV10's forces at the k-point (¼, ¼, ¼). Values in r²SCAN, PBEsol and LDA are each relaxed again in that functional, on its own lattice, and HSE06's are single points on the r²SCAN+rVV10 structures. Energies, gaps and charges are taken on four k-points that include Γ, after a search for lower electronic states, which also tries spin in the main method, and in the others if the gap is narrow. A gap is between the last filled and the first empty level there, a defect's included. The smooth cutoff is centred at 570 eV, or 510 eV in HSE06. The cell's size and c/a are free, and it keeps its hexagonal shape. The cations are in one fixed quasi-random arrangement. Coordinations are Hoppe's effective ones, with their weighted bond lengths. The dopants' and vacancies' sites aren't searched again in the reversed state, so it can differ in energy. Uniform reversal is a climbing elastic band on which the columns of atoms along c are held in step. The atoms are otherwise free. A barrier is its top over the starting state. That top wasn't tested for a second unstable direction, so a lower way may lie beside it. The polarisation is half the charge that a reversal moves along c, by Berry phases. Those phases, and the images' and the reversed state's energies, are at (¼, ¼, ¼). The steepest slope is the field along c at which the band's own path would run downhill throughout. Nothing is relaxed in a field, so it only estimates the intrinsic coercive field. Real films switch by nuclei and moving walls, at lower fields. The free path holds no atoms, and its barrier depends on the cell's size. It was searched with PET-MAD, on which its way between the saddles rests. The other methods have only the saddle that is highest in the main one.", "known_errors": ["The checks against measurements give mean differences, for r²SCAN+rVV10 unless another method is named. Our marks were set beforehand. A value's is in brackets, and changes between compositions or stresses have to be within 50% of their size, with 80% going the right way.", "The polarisation, against the remanent one of AlScN, AlBN, AlYN, AlGdN, GaScN and ZnMgO films: 7% off on 15 values (mark 10%); the changes are 37% off; 6 of 6 go the right way. This met our marks.", "The steepest slope of a uniform reversal's energy against its polarisation, in stress-free cells, against alloy films' coercive fields: 4.0 times as large on 9 values (mark 50%). This missed our marks. In clamped AlScN it's 6 times. Films switch by nuclei and moving walls.", "That slope's relative changes, against those of coercive fields: the changes are 39% off; 12 of 14 go the right way. This met our marks.", "Barriers have no measured values. Other dopants weren't checked, nor the effects of vacancies.", "VASP's r²SCAN+rVV10 differs by 1% on 6 barriers (of 228 meV per formula unit on average).", "In undoped crystals, on 24 barriers (of 409 meV per formula unit on average), the differences from the RPA are 3% for r²SCAN+rVV10, 4% for r²SCAN, 8% for PBEsol, 4% for LDA and 2% for HSE06.", "The free path is searched twice, the second time harder, and the lower sound one is kept. ", "Our DFT code warns that the Berry phases' mesh is coarse, but 2×2×4 k-points changed 7 polarisations by 0.2% at most.", "Another quasi-random arrangement of the dopants changed 12 uniform barriers by 4% on average, and 19 meV per formula unit at most."], "starting_state": {"r²SCAN+rVV10": {"a_A": 3.142, "c_A": 4.987, "c_over_a": 1.587, "mean_u": 0.3842, "least_and_most_buckling_of_a_column_A": [0.48, 0.61], "volume_per_cation_site_A3": 21.31, "by_element": {"Al": {"coordination": 4.0, "bond_A": 1.894, "bader_charge_e": 2.5}, "Sc": {"coordination": 4.0, "bond_A": 2.055, "bader_charge_e": 1.89}, "N": {"coordination": 3.9, "bond_A": 1.902, "bader_charge_e": -2.45}}}, "gap_eV": {"r²SCAN+rVV10": 4.67, "HSE06": 5.48}}, "uniform_reversal": {"by the layered hexagonal structure": {"motion": "Each buckled layer flattens, and buckles the other way.", "barrier_meV_per_formula_unit": {"r²SCAN+rVV10": 182.9, "r²SCAN": 191.7, "PBEsol": 150.4, "LDA": 147.9, "HSE06": 180.4}, "polarisation_uC_per_cm2": {"r²SCAN+rVV10": 129.3, "r²SCAN": 129.2, "PBEsol": 128.2, "LDA": 130.2}, "steepest_slope_as_a_field_there_and_back_MV_per_cm": {"r²SCAN+rVV10": [26.0, 26.1], "r²SCAN": [26.7, 26.8], "PBEsol": [22.1, 22.1], "LDA": [22.3, 22.3]}, "reversed_state's_energy_meV_per_formula_unit": {"r²SCAN+rVV10": 0.0, "r²SCAN": 0.0, "PBEsol": 0.0, "LDA": 0.0}, "r²SCAN+rVV10": {"anions'_mean_travel_against_the_cations_A": 1.155, "effective_charge_of_an_anion_over_that_travel_e": -2.98, "images": {"charge_switched_uC_per_cm2": [0.0, 8.2, 19.4, 36.3, 60.1, 91.4, 130.2, 167.4, 198.7, 222.5, 239.3, 250.4, 258.7], "energy_meV_per_formula_unit": [0.0, 14.2, 51.1, 106.8, 160.7, 182.9, 173.8, 182.9, 160.5, 106.7, 51.2, 14.2, 0.0], "largest_force_left_eV_per_A": 0.07}}, "top": {"r²SCAN+rVV10": {"a_A": 3.296, "c_A": 4.295, "c_over_a": 1.303, "mean_u": 0.5316, "least_and_most_buckling_of_a_column_A": [-0.14, -0.11], "volume_per_cation_site_A3": 20.2, "by_element": {"Al": {"coordination": 4.3, "bond_A": 1.929, "bader_charge_e": 2.52}, "Sc": {"coordination": 4.7, "bond_A": 2.086, "bader_charge_e": 1.88}, "N": {"coordination": 4.3, "bond_A": 1.938, "bader_charge_e": -2.47}}}, "gap_eV": {"r²SCAN+rVV10": 3.24, "HSE06": 4.17}}}}, "lowest_free_path_found": {"search": "PET-MAD relaxed 10 paths, towards 1 reversed state. The one that was kept, by its r²SCAN+rVV10 top, began as the route by the layered hexagonal structure, taken by single columns. It has 21 high summits in PET-MAD, of which r²SCAN+rVV10 refined 1.", "barrier_meV_per_formula_unit": {"r²SCAN+rVV10": 83.0, "r²SCAN": 79.6, "PBEsol": 81.0, "LDA": 84.2, "HSE06": 79.9}, "r²SCAN+rVV10": {"barrier_eV_per_cell": 3.98, "barrier_over_the_lowest_uniform_one": 0.45, "columns_at_the_top": {"under a fifth of the way": 10, "on their way": 1, "over four fifths of the way": 13}}, "top": {"r²SCAN+rVV10": {"a_A": 3.151, "c_A": 5.05, "c_over_a": 1.602, "mean_u": 0.5147, "least_and_most_buckling_of_a_column_A": [-0.64, 0.64], "volume_per_cation_site_A3": 21.71, "by_element": {"Al": {"coordination": 3.9, "bond_A": 1.888, "bader_charge_e": 2.5}, "Sc": {"coordination": 4.0, "bond_A": 2.059, "bader_charge_e": 1.89}, "N": {"coordination": 3.9, "bond_A": 1.897, "bader_charge_e": -2.45}}}, "gap_eV": {"r²SCAN+rVV10": 4.17, "HSE06": 4.9}}}, "changes": {"from": "AlN, stress-free", "the barrier to uniform reversal by the layered hexagonal structure, in meV per formula unit": {"r²SCAN+rVV10": -43.3, "r²SCAN": -43.1, "PBEsol": -44.1, "LDA": -46.2, "HSE06": -43.2, "methods_agree_on_the_sign": "yes"}, "the barrier on the lowest free path found, in meV per formula unit": {"r²SCAN+rVV10": -12.0, "r²SCAN": -11.8, "PBEsol": -11.5, "LDA": -11.8, "HSE06": -12.1, "methods_agree_on_the_sign": "yes"}, "the polarisation that reverses by the layered hexagonal structure, in μC/cm²": {"r²SCAN+rVV10": -5.7, "r²SCAN": -5.5, "PBEsol": -5.6, "LDA": -5.8, "methods_agree_on_the_sign": "yes"}}, "r²SCAN+rVV10_structure_at_the_top_by_the_layered_hexagonal_structure": {"cell_A": [[9.887, 0.0, 0.0], [0.0, 11.416, 0.0], [0.0, 0.0, 8.589]], "fractional_positions": {"Al": "0.9994 0.0013 0.9644; 0.1653 0.2506 0.9634; 0.0003 0.1671 0.2112; 0.1640 0.4164 0.2102; 0.9963 0.0011 0.4613; 0.1628 0.2507 0.4624; 0.0002 0.1664 0.7147; 0.1608 0.4165 0.7149; 0.9988 0.4997 0.9648; 0.1643 0.7510 0.9635; 0.0015 0.6668 0.2110; 0.1640 0.9165 0.2101; 0.9956 0.4997 0.4608; 0.1615 0.7509 0.4621; 0.0005 0.6651 0.7149; 0.1611 0.9159 0.7156; 0.3311 0.9998 0.9603; 0.5015 0.2447 0.9676; 0.3309 0.1675 0.2091; 0.5007 0.4130 0.2083; 0.5030 0.2476 0.4586; 0.3314 0.1668 0.7169; 0.3300 0.5018 0.9623; 0.4998 0.7510 0.9596; 0.3304 0.6708 0.2085; 0.4989 0.9194 0.2073; 0.5006 0.7530 0.4666; 0.3298 0.6723 0.7168; 0.5038 0.9173 0.7186; 0.6691 0.9998 0.9652; 0.8334 0.2487 0.9615; 0.6692 0.1652 0.2137; 0.8356 0.4115 0.2117; 0.6708 0.9986 0.4607; 0.8343 0.2488 0.4646; 0.6688 0.1621 0.7124; 0.8373 0.4158 0.7141; 0.6715 0.4997 0.9651; 0.8356 0.7516 0.9583; 0.8365 0.9183 0.2117; 0.6721 0.4969 0.4611; 0.8376 0.7521 0.4679; 0.6697 0.6682 0.7117; 0.8350 0.9183 0.7140", "Sc": "0.3325 0.9994 0.4681; 0.5036 0.4136 0.7212; 0.3312 0.5022 0.4645; 0.6678 0.6682 0.2178", "N": "0.0003 0.0026 0.2260; 0.1655 0.2504 0.2269; 0.0000 0.1654 0.4803; 0.1526 0.4125 0.4786; 0.9989 0.0017 0.7322; 0.1655 0.2506 0.7312; 0.9995 0.1674 0.9778; 0.1649 0.4164 0.9798; 0.9983 0.5005 0.2258; 0.1648 0.7503 0.2259; 0.0002 0.6638 0.4807; 0.1516 0.9123 0.4797; 0.9990 0.5000 0.7323; 0.1630 0.7516 0.7322; 0.9988 0.6662 0.9774; 0.1647 0.9169 0.9789; 0.3316 0.0010 0.2221; 0.4996 0.2462 0.2243; 0.3323 0.1792 0.4809; 0.5119 0.4108 0.4745; 0.3305 0.9983 0.7328; 0.5021 0.2350 0.7344; 0.3310 0.1666 0.9779; 0.5003 0.4155 0.9812; 0.3328 0.5016 0.2205; 0.4887 0.7575 0.2294; 0.3313 0.6812 0.4820; 0.5134 0.9142 0.4840; 0.3215 0.5061 0.7339; 0.5009 0.7500 0.7297; 0.3326 0.6694 0.9766; 0.5003 0.9179 0.9747; 0.6675 0.9984 0.2255; 0.8352 0.2474 0.2310; 0.6681 0.1640 0.4762; 0.8348 0.4146 0.4789; 0.6703 0.9989 0.7329; 0.8327 0.2490 0.7272; 0.6697 0.1654 0.9821; 0.8352 0.4135 0.9794; 0.6690 0.4882 0.2261; 0.8464 0.7567 0.2334; 0.6678 0.6653 0.4824; 0.8342 0.9182 0.4795; 0.6807 0.5052 0.7330; 0.8360 0.7523 0.7255; 0.6684 0.6686 0.9730; 0.8348 0.9162 0.9788"}}, "run_times": ["one route's r²SCAN+rVV10 relaxations and elastic bands in our DFT code, with starts and steps from PET-MAD (96 atoms): 633 s on 4 vCPUs (AMD EPYC).", "a search for paths with PET-MAD, and its r²SCAN+rVV10 saddles in our DFT code, 2 runs (96 atoms): 1,492 to 3,385 s each on 16 vCPUs (AMD EPYC).", "r²SCAN+rVV10 single points in our DFT code, with a search for lower electronic states and Bader charges (96 atoms): 313 s on 16 vCPUs (AMD EPYC).", "the phases, bands and saddle relaxed again in r²SCAN, in our DFT code, with steps from PET-MAD (96 atoms): 335 s on 8 vCPUs (AMD EPYC).", "r²SCAN single points in our DFT code, with a search for lower electronic states (96 atoms): 101 s on 16 vCPUs (AMD EPYC).", "the phases, bands and saddle relaxed again in PBEsol, in our DFT code, with steps from PET-MAD (96 atoms): 250 s on 8 vCPUs (AMD EPYC).", "PBEsol single points in our DFT code, with a search for lower electronic states (96 atoms): 37 s on 16 vCPUs (AMD EPYC).", "the phases, bands and saddle relaxed again in LDA, in our DFT code, with steps from PET-MAD (96 atoms): 360 s on 8 vCPUs (AMD EPYC).", "LDA single points in our DFT code, with a search for lower electronic states (96 atoms): 37 s on 16 vCPUs (AMD EPYC).", "HSE06 single points in our DFT code, with a search for lower electronic states (96 atoms): 33 s on one H200.", "r²SCAN+rVV10 single points in our DFT code, with a search for lower electronic states and Berry phases (96 atoms): 246 s on 8 vCPUs (AMD EPYC).", "r²SCAN single points in our DFT code, with a search for lower electronic states and Berry phases (96 atoms): 226 s on 16 vCPUs (AMD EPYC).", "PBEsol single points in our DFT code, with a search for lower electronic states and Berry phases (96 atoms): 51 s on 16 vCPUs (AMD EPYC).", "LDA single points in our DFT code, with a search for lower electronic states and Berry phases (96 atoms): 60 s on 16 vCPUs (AMD EPYC)."]}